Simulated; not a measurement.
{"title": "A matched pair for the selective deposition of HfO₂: Hf(NMe₂)₄, with aniline as the inhibitor, on Ta(110) and on HfO₂", "precursor": "Hf(NMe₂)₄ [tetrakis(dimethylamido)hafnium]", "inhibitor": "aniline", "co-reactant": "H₂O [water]", "series": ["Selective deposition: Hf(NMe₂)₄ [tetrakis(dimethylamido)hafnium], after aniline, on two surfaces. The first is each member in turn, and the second is amorphous HfO₂ with 6.7 OH per nm²"], "method": "Plane-wave PAW DFT, on periodic slabs. Learned potentials quenched any glass and proposed the poses and paths, and r²SCAN+rVV10 refined the lowest, so it gives the structures, bond lengths and charges. The other functionals' energies are single points on those structures, with hybrids only where the slab has a gap. A lower pose or path may exist, and only a few sorts of first reaction were searched. On a layer those were up to three sorts at what is left of the surface, and one attack on the inhibitor.", "known_errors": "Such calculations failed our test of whether they predict a measured selectivity. A kinetic rule, which we fixed beforehand, turned their energies into a call of growth on one surface, on the other, or with no selectivity. It was right for 22 of 50 published cases (44%), where always saying “no selectivity” is right for 25. Of the 25 selective cases it got 6 and had 3 backwards, and it called 9 of the other 25 selective. Where all the functionals agreed it was right for 19 of 38. On 24 further cases it got 11, as does that same guess. This tests the slabs, the energies and that rule together, and says nothing of any one energy's accuracy. The simpler comparisons of rates that are given here weren't tested themselves, and neither they nor the methods' agreement should be read as a forecast of whether or where a film grows. Each surface is one small, ideal patch, which is taken to stay as it is. A rate is that of the most reactive site that was found, however scarce, so a face with few such sites can seem as reactive as one with many. Steps, grain boundaries, dirt, later reactions, the precursor's decomposition in the gas and the growth of nuclei are left out, so a ratio of first steps' rates isn't a film's selectivity. This method's transition states missed our check against measurements: r²SCAN+rVV10 put 18 of 19, mostly of small molecules on silicon and metals, lower against the gas than experiments do, and was off by 0.38 eV on average (76% of their mean size, or 3.7 decades in a rate at 250 °C), and rev-vdW-DF2 by 0.30 eV (59%). A second check judged r²SCAN+rVV10's mean errors by pass marks that we fixed beforehand. Its measurements are mostly of small molecules, and its desorptions mostly of weakly bound ones, near 200 K. The 55 free-energy barriers to desorption from metals were 22% off, mostly too high, which passes, but is no better than guessing one value for all (rev-vdW-DF2 was 30% off, mostly too low, and misses). Without Au and Ag r²SCAN+rVV10's error is 32%, which would miss. The 31 on bare oxides and graphite were 18% off, which passes (rev-vdW-DF2 was 29% off, and misses). The 20 prefactors of desorption were 1.5 decades off, mostly too high, which only just passes, but is no better than guessing one value for all. The 16 free-energy barriers to a first reaction on metals were 26% off, mostly too low, which misses (rev-vdW-DF2 was 26% off, mostly too low, and misses). The 14 free-energy barriers to a layer's decomposition on metals were 51% off, mostly too high, which misses, and is no better than guessing one value for all (rev-vdW-DF2 was 50% off, and misses). The worst was four times too high, in a perfect layer that left its fragments no free site, and 3 more layers gave no value. The 10 chances that a precursor reacts at a collision were 4.2 decades off, too high in 8, which misses, and is no better than guessing one value for all (rev-vdW-DF2 was 4.0 decades off, too high in 8, and misses). About half of those references are our estimates from the dose that saturates a face, whereas the calculation is for its best site. The 12 chances that H₂ or CH₄ reacts at a collision with a metal were 1.6 decades off, too high in 12, which passes (rev-vdW-DF2 was 1.0 decades off, too high in 10, and passes). The 43 full layers' densities were 27% off, which misses. On metals the outcome was right for 42 of 43 molecules that react on heating, and 18 of 27 that leave whole, which misses. Another 5 of its slowest cases hadn't ended. No rate was checked for a precursor of Mo, Ru or Hf, on a native oxide, or for any precursor on a layer.", "definitions": "Energies are electronic ones, in eV, with no zero-point term. A binding energy, a top and a reaction energy count from the surface and the molecule apart, and are negative where they lie lower. A reaction's top is its highest saddle, or what stands in for one, and its products may lie higher still. Its barrier is that top above the whole molecule's bound state, as it's given. No barrier was searched between that state and the gas or a path's start, so the desorption barrier is taken as the binding's size. A reaction's values are those of the site where its path was followed, and its product may lie lower at another. A table of the fastest reaction's rates takes each method's own fastest at each temperature. But on a layer each reaction's way in from the gas was followed too, and gives the top where it's the harder step. A layer's loss counts from the intact layer, with any co-reactant apart. It's that of one of the better-held molecules, so a weaker one may go sooner, and the last ones later. A method that has no value for it is given r²SCAN+rVV10's in the fates. Those and the uptakes are a freshly dosed layer's, before any co-reactant. A star marks what is bound to the surface, and ·H a molecule or ligand that has taken up a hydrogen.", "rates": {"about": "Rates are by transition-state theory, from each named method's energies on r²SCAN+rVV10's structures, with a value for each temperature. The spread is the range of the methods' logarithms. rev-vdW-DF2 and optB88-vdW are close kin, so their agreement shows little. Gases are ideal, with their translation, rigid rotation, symmetry number and spin. Calculated vibrations are r²SCAN+rVV10's harmonic ones, of the whole molecule and of the surface's light atoms that it engages. A small imaginary one counts as real, and any under 50 cm⁻¹ is raised to that. Estimated vibrations come from a rule of ours, which turns a gas's rigid motions into soft vibrations and is fitted to calculated ones, so their prefactors are only typical ones. On 919 calculated states, most of them outside that fit, it misses the free energy's thermal part by 12% on average (about 13-fold in a rate at 280 °C), and by far more with bulky ligands, so it's shifted to match a like calculated state where there is one. For a bulky precursor that is bonded or reacting on an insulator's layer, that shift instead comes from fits of ours to how tightly its structure is held, made on about 4,000 calculated states. With each face left out in turn, they miss those states' thermal part by 5% on average (about threefold in a rate at 250 °C). They're less sure in the most crowded states, and at a top that is no saddle. On a conductor's layer the same fits are used, and are less sure, since they were made on insulators. They're corrected there by half of their mean miss on the clean face, for that precursor or else for others. Every site is taken to cover 0.2 nm², to match the calculated one, to ignore its neighbours and to trap each molecule that strikes it while it's empty. Desorption follows from that by detailed balance. “At once” marks a constant over kT/h, about 10¹³ s⁻¹, where this theory fails and no spread is given. A reaction's rate is how fast an unreacted site is converted for good, if that were its only reaction. A product can fall back until its by-product leaves, or until a further step uses it up, which is assumed to take a second. Only the time that a site spends unreacted is counted, so a rate can exceed that step's. A layer's group that leaves as a molecule counts as lost only once it's in the gas. An H atom that splits off an arriving molecule on a metal is assumed not to return. The rate includes the wait for a molecule, so it can't exceed the collisions, and methods that all reach that limit may still differ on the barrier. Tunnelling, other conformers and a weakly bound molecule's free gliding are left out, so the spread isn't the whole error. These are single steps on an ideal face, and not rates of growth.", "celsius": [150, 250, 350], "pressures_Pa": {"precursor": 10, "inhibitor": 100, "co-reactant": 100}}, "surfaces": {"Ta(110)": {"is": "bare Ta(110)", "work_function_eV": {"r²SCAN+rVV10": 4.98}}, "HfO₂": {"is": "amorphous HfO₂ with 6.7 OH per nm²", "note": "This is one patch of 1.2 nm² of one glass, whose sites differ from each other and from other patches'.", "slab's_band_edges_from_the_vacuum_eV": {"r²SCAN+rVV10": {"highest_filled": -5.69, "lowest_empty": -1.4}, "HSE06-D3(BJ)": {"highest_filled": -6.39, "lowest_empty": -1.07}}}}, "precursor_on_the_clean_surfaces": {"Ta(110)": {"cell": "1.23 nm², 64 atoms before the gas, 3×3 k-points and 510 eV", "whole_molecule": {"held_by": "3 bonds between its Hf and the face's Ta and 3 bonds between its N and the face's Ta", "shortest_distances_Å": {"its Hf to the face's Ta": 3.02, "its N to the face's Ta": 2.27}, "its_most_stretched_bond": "Hf–N, by 7%", "bader_charge_of_the_bound_molecule_e": -0.62, "binding_energy_eV": {"r²SCAN+rVV10": -3.52, "rev-vdW-DF2": -2.86, "optB88-vdW": -2.91, "spread": "0.66 eV (19%)"}, "vibrations": "calculated", "desorption": {"log10_rate_constant_per_second": {"r²SCAN+rVV10": [-19.0, -11.0, -5.7], "rev-vdW-DF2": [-11.1, -4.7, -0.3], "optB88-vdW": [-11.8, -5.2, -0.8], "spread": [7.9, 6.3, 5.4]}}}, "fastest_reaction_by_r²SCAN+rVV10_at_250_C": {"equation": "Hf(NMe₂)₄ → C₈H₂₃HfN₄* + H*, by C–H scission", "doubts": ["Some of these results are doubtful; see the notes after them."], "sort": "scission of one of its C–H bonds", "lengths_at_its_top_Å": {"C–H, parting": 1.44}, "bader_charge_of_the_gas's_atoms_at_its_end_e": -1.68, "reaction_energy_eV": {"r²SCAN+rVV10": -5.09, "rev-vdW-DF2": -4.23, "optB88-vdW": -4.19, "spread": "0.90 eV (18%)"}, "vibrations": "calculated", "notes_on_the_results": {"doubts": ["Its reaction energy is that of a lower form of the product, to which no way was calculated."]}}, "other_reactions": [{"equation": "Hf(NMe₂)₄ → HfC₆H₁₈N₃* + C₂H₅N* + H*, in which further bonds part too", "doubts": ["Some of these results are doubtful; see the notes after them."], "r²SCAN+rVV10": {"reaction_energy_eV": -5.51}, "notes_on_the_results": {"doubts": ["Bonds other than its own changed too, and the energies include that.", "On its path the molecule comes near its periodic image, so the values include that contact."]}}]}, "HfO₂": {"cell": "1.19 nm², 105 atoms before the gas, 1×1 k-points and 540 eV", "doubts": ["Some of these results are doubtful; see the notes after them."], "whole_molecule": {"held_by": "1 bond between its Hf and the face's O, 1 bond between its N and the face's Hf and 1 hydrogen bond between its N and the face's H", "shortest_distances_Å": {"its Hf to the face's O": 2.13, "its N to the face's Hf": 2.33, "its N to the face's H": 1.88}, "its_most_stretched_bond": "Hf–N, by 11%", "bader_charge_of_the_bound_molecule_e": 0.07, "binding_energy_eV": {"r²SCAN+rVV10": -2.19, "rev-vdW-DF2": -1.83, "optB88-vdW": -2.14, "HSE06-D3(BJ)": -2.18, "ωB97M-V": -2.24, "spread": "0.41 eV (19%)"}, "vibrations": "calculated", "desorption": {"log10_rate_constant_per_second": {"r²SCAN+rVV10": [-2.5, 2.2, 5.5], "rev-vdW-DF2": [5.7, 8.3], "optB88-vdW": [-1.9, 2.7, 5.9], "HSE06-D3(BJ)": [-2.4, 2.3, 5.5], "ωB97M-V": [-3.2, 5.0]}}}, "fastest_reaction_by_r²SCAN+rVV10_at_250_C": {"equation": "O–H* + Hf(NMe₂)₄ → O–Hf(NMe₂)₃* + HNMe₂", "doubts": ["Some of these results are doubtful; see the notes after them."], "sort": "exchange of its NMe₂ with the face's O–H", "lengths_at_its_top_Å": {"O–H, parting": 1.1, "Hf–O, forming": 2.56}, "desorption_barrier_of_the_by_product_eV": {"r²SCAN+rVV10": 1.08, "rev-vdW-DF2": 0.94, "optB88-vdW": 1.08, "HSE06-D3(BJ)": 0.92, "ωB97M-V": 1.17, "spread": "0.25 eV (23%)"}, "vibrations": "calculated and estimated", "notes_on_the_results": {"doubts": ["Another proposed path, which might be lower, came to nothing in DFT."]}}, "other_reactions": [{"equation": "Hf(NMe₂)₄ → HfC₈H₂₄N₄(H)*, with what it took from the face in brackets", "no_result": "DFT followed it, but its top, its product or its rate was unsound, so its values are left out. As calculated it wasn't clearly faster than those that are given, though it might be."}, {"equation": "Hf(NMe₂)₄ → Hf(NMe₂)₃* + NMe₂*", "no_result": "DFT followed it, but its top, its product or its rate was unsound, so its values are left out. As calculated it wasn't clearly faster than those that are given, though it might be."}], "notes_on_the_results": {"doubts": ["The face has rearranged under the bound molecule, in that 1 of its Hf–O bonds parted. The binding includes that, and no barrier to it was searched for."]}}}, "inhibitor_on_the_clean_surfaces": {"Ta(110)": {"cell": "1.23 nm², 64 atoms before the gas, 3×3 k-points and 510 eV", "whole_molecule": {"held_by": "11 bonds between its C and the face's Ta and 1 bond between its N and the face's Ta", "shortest_distances_Å": {"its C to the face's Ta": 2.32, "its N to the face's Ta": 2.31}, "its_most_stretched_bond": "C–C, by 5%", "binding_energy_eV": {"r²SCAN+rVV10": -3.91, "rev-vdW-DF2": -3.15, "optB88-vdW": -2.86, "spread": "1.05 eV (27%)"}, "vibrations": "calculated", "desorption": {"log10_prefactor_per_second_at_250_C": 19.5, "log10_rate_constant_per_second": {"r²SCAN+rVV10": [-27.8, -18.8, -12.6], "rev-vdW-DF2": [-18.7, -11.4, -6.5], "optB88-vdW": [-15.3, -8.6, -4.1], "spread": [12.5, 10.2]}}}, "fastest_reaction_by_r²SCAN+rVV10_at_250_C": {"equation": "aniline → C₆H₆N* + H*, by C–H scission", "doubts": ["Some of these results are doubtful; see the notes after them."], "sort": "scission of one of its C–H bonds", "lengths_at_its_top_Å": {"C–H, parting": 1.48}, "bader_charge_of_the_gas's_atoms_at_its_end_e": -2.67, "reaction_energy_eV": {"r²SCAN+rVV10": -4.6, "rev-vdW-DF2": -3.76, "optB88-vdW": -3.49, "spread": "1.11 eV (24%)"}, "vibrations": "calculated", "log10_prefactor_per_second_at_250_C": 12.8, "notes_on_the_results": {"doubts": ["Its reaction energy is that of a lower form of the product, to which no way was calculated."]}}, "other_reactions": [{"equation": "aniline → NHPh* + H*, by N–H scission", "doubts": ["Some of these results are doubtful; see the notes after them."], "r²SCAN+rVV10": {"reaction_energy_eV": -5.29}, "notes_on_the_results": {"doubts": ["Its reaction energy is that of a lower form of the product, to which no way was calculated."]}}]}, "HfO₂": {"cell": "1.19 nm², 105 atoms before the gas, 1×1 k-points and 540 eV", "whole_molecule": {"held_by": "1 bond between its N and the face's Hf and 1 hydrogen bond between its H and the face's O", "shortest_distances_Å": {"its N to the face's Hf": 2.45, "its H to the face's O": 1.93}, "bader_charge_of_the_bound_molecule_e": 0.05, "binding_energy_eV": {"r²SCAN+rVV10": -1.4, "rev-vdW-DF2": -1.18, "optB88-vdW": -1.42, "HSE06-D3(BJ)": -1.54}, "vibrations": "calculated", "desorption": {"log10_prefactor_per_second_at_250_C": 18.3, "log10_rate_constant_per_second": {"r²SCAN+rVV10": [3.1, 6.0, 8.0], "rev-vdW-DF2": [5.7, 8.1, 9.7], "optB88-vdW": [2.8, 5.8, 7.8], "HSE06-D3(BJ)": [1.4, 4.7, 6.9], "ωB97M-V": [1.9, 5.1, 7.2], "spread": [3.4, 2.8]}}}, "fastest_reaction_by_r²SCAN+rVV10_at_250_C": {"equation": "OH* + aniline → NHPh* + H₂O", "sort": "condensation of its N–H with the face's O–H group", "lengths_at_its_top_Å": {"N–H, parting": 1.44, "H–O, forming": 1.11, "Hf–N, forming": 2.28}, "reaction_energy_with_the_by_product_in_the_gas_eV": {"r²SCAN+rVV10": 0.28, "rev-vdW-DF2": 0.39, "optB88-vdW": 0.29, "HSE06-D3(BJ)": 0.1, "ωB97M-V": 0.25, "spread": "0.29 eV (104%)"}, "desorption_barrier_of_the_by_product_eV": {"r²SCAN+rVV10": 0.63, "rev-vdW-DF2": 0.58, "optB88-vdW": 0.65, "HSE06-D3(BJ)": 0.58, "ωB97M-V": 0.6, "spread": "0.07 eV (11%)"}, "vibrations": "calculated", "log10_prefactor_per_second_at_250_C": 13.2}, "other_reactions": [{"equation": "aniline → aniline*, which only swaps a proton with the face", "doubts": ["Some of these results are doubtful; see the notes after them."], "r²SCAN+rVV10": {"reaction_energy_eV": -1.37}, "notes_on_the_results": {"doubts": ["At 250 °C its product mostly falls back.", "Its saddle is very loose, or another motion's.", "Bonds other than its own changed too, and the energies include that.", "Its product is the whole molecule again, so its energy is no scission's, and its rate is only that of the swap."]}}]}}, "inhibitor_layers": {"Ta(110)": {"form": "a layer of C₆H₆N from aniline, held by N–Ta and C–Ta bonds (aniline → C₆H₆N* + ½ H₂)", "molecules_in_the_cell": 3, "molecules_per_nm2": 2.4, "height_Å": 3.1, "bonds_to_the_face": {"N–Ta": {"for_each_molecule": 2.0, "mean_Å": 2.19}, "C–Ta": {"for_each_molecule": 11.0, "mean_Å": 2.45}}, "share_of_the_face_hidden_from_above": 0.88, "widest_opening_from_above_Å": 1.6, "widest_opening_with_one_missing_Å": 4.9, "energy_of_adding_the_first_eV": {"r²SCAN+rVV10": -4.14, "rev-vdW-DF2": -3.45, "optB88-vdW": -3.2, "spread": "0.94 eV (23%)"}}, "HfO₂": {"form": "a layer of C₆H₆N from aniline, held by N–Hf bonds, in place of some of the face's OH (aniline + OH* → C₆H₆N* + H₂O)", "molecules_in_the_cell": 5, "molecules_per_nm2": 4.2, "height_Å": 4.2, "bonds_to_the_face": {"N–Hf": {"for_each_molecule": 1.6, "mean_Å": 2.26}}, "share_of_the_face_hidden_from_above": 0.95, "widest_opening_from_above_Å": 1.2, "widest_opening_with_one_missing_Å": 2.3, "face's_protons_left_in_the_cell": {"O–H": 3}, "energy_of_adding_the_first_eV": {"r²SCAN+rVV10": 0.23, "rev-vdW-DF2": 0.34, "optB88-vdW": 0.24, "HSE06-D3(BJ)": 0.04, "ωB97M-V": 0.19, "spread": "0.30 eV (130%)"}, "loss_by_heat": {"equation": "C₆H₆N* + H* → aniline", "doubts": ["Some of these results are doubtful; see the notes after them."], "reaction_energy_with_the_by_product_in_the_gas_eV": {"r²SCAN+rVV10": 1.11, "rev-vdW-DF2": 0.84, "optB88-vdW": 1.06, "HSE06-D3(BJ)": 1.26, "ωB97M-V": 1.13, "spread": "0.42 eV (38%)"}, "vibrations": "calculated and estimated", "log10_rate_per_molecule_per_second": {"r²SCAN+rVV10": [4.8, 6.9], "rev-vdW-DF2": [6.7, 8.0], "optB88-vdW": [0.9, 4.2, 6.4], "HSE06-D3(BJ)": [0.2, 3.6, 5.9], "ωB97M-V": [0.3, 3.7, 6.0]}, "notes_on_the_results": {"doubts": ["A stretch of its way has no located saddle, and a higher one may lie there.", "Its top has no imaginary vibration among the atoms that were moved, so it's very flat, or needs more of the face to move.", "The layer is crowded, in that its weakest molecule gains 0.5 eV less than a lone one in r²SCAN+rVV10. Any one molecule's loss can relieve that, so a fast loss may only thin the layer."]}}, "loss_by_H₂O": {"equation": "C₆H₆N* + H₂O → aniline + OH*", "doubts": ["Some of these results are doubtful; see the notes after them."], "reaction_energy_with_the_by_product_in_the_gas_eV": {"r²SCAN+rVV10": -0.2, "rev-vdW-DF2": -0.23, "optB88-vdW": -0.03, "HSE06-D3(BJ)": 0.04, "ωB97M-V": -0.04, "spread": "0.27 eV (135%)"}, "vibrations": "calculated", "log10_rate_per_molecule_per_second": {"r²SCAN+rVV10": [4.2, 4.4, 4.0], "rev-vdW-DF2": [3.8, 3.4, 3.1], "optB88-vdW": [4.4, 4.0, 3.7], "HSE06-D3(BJ)": [3.1, 2.9, 2.7], "ωB97M-V": [3.3, 3.4, 3.1]}, "notes_on_the_results": {"doubts": ["A stretch of its way has no located saddle, and a higher one may lie there.", "One of its bonds parts where no saddle was located, so its saddle is that of another stage.", "The layer is crowded, in that its weakest molecule gains 0.5 eV less than a lone one in r²SCAN+rVV10. Any one molecule's loss can relieve that, so a fast loss may only thin the layer."]}}, "notes_on_the_results": {"doubts": ["At 200 °C, with the inhibitor at 100 Pa and what it gives off at 0.1 Pa, this layer's free energy is about 1.2 eV a cell above that of the clean face, by r²SCAN+rVV10 and a lone molecule's thermal terms. So it would fill only with more of the inhibitor, or less of that gas."]}}}, "precursor_on_a_full_layer": {"Ta(110)": {"cell": "1.23 nm², with 103 atoms in the slab and its layer, 3×3 k-points and a cutoff of 510 eV", "whole_molecule": {"held_by": "no bond or hydrogen bond, going by distances", "shortest_distances_Å": {"its H to an inhibitor's H": 2.18}, "height_of_its_Hf_above_the_undisturbed_layer's_highest_heavy_atom_Å": 3.6, "bader_charge_of_the_bound_molecule_e": -0.02, "binding_energy_eV": {"r²SCAN+rVV10": -0.95, "rev-vdW-DF2": -0.8, "optB88-vdW": -1.09, "spread": "0.29 eV (31%)"}, "vibrations": "estimated", "desorption": {"log10_prefactor_per_second_at_250_C": 19.1, "log10_rate_constant_per_second": {"r²SCAN+rVV10": [9.1, 11.0, 12.3], "rev-vdW-DF2": [10.9, 12.5, "at once"], "optB88-vdW": [7.5, 9.7, 11.2], "spread": [3.4, 2.8, null]}}}, "fastest_reaction_by_r²SCAN+rVV10_at_250_C": {"equation": "[C₆H₅N]H* + Hf(NMe₂)₄ → [C₆H₅N]Hf(NMe₂)₃* + HNMe₂, where the inhibitor's group is in square brackets", "sort": "an attack at the inhibitor's own N–H", "lengths_at_its_top_Å": {"N–H, parting": 1.26, "H–N, forming": 1.36, "Hf–N, forming": 2.47}, "reaction_energy_with_the_by_product_in_the_gas_eV": {"r²SCAN+rVV10": -0.66, "rev-vdW-DF2": -0.44, "optB88-vdW": -0.64, "spread": "0.22 eV (33%)"}, "vibrations": "estimated", "log10_prefactor_per_second_at_250_C": 9.3}, "other_reactions": [{"equation": "Hf(NMe₂)₄ → C₈H₂₃HfN₄* + H*, by C–H scission", "doubts": ["Some of these results are doubtful; see the notes after them."], "r²SCAN+rVV10": {"reaction_energy_eV": -0.43}, "notes_on_the_results": {"doubts": ["Its saddle wasn't followed down to the reactants and the products.", "Its product has a HfC₈H₂₃N₄ with no bond to the face or the layer. Whether that would stay wasn't calculated."]}}, {"equation": "Hf(NMe₂)₄ → Hf(NMe₂)₃* + NMe₂*", "r²SCAN+rVV10": {"reaction_energy_eV": -0.01}, "notes_on_the_results": {"doubts": ["At 250 °C its product mostly falls back."]}}]}}, "precursor_on_a_layer_with_one_molecule_missing": {"Ta(110)": {"cell": "1.23 nm², with 90 atoms in the slab and its layer, 3×3 k-points and a cutoff of 510 eV", "not_searched": ["No further reaction was searched, since in the learned potential the precursor reacts freely with the face itself."], "whole_molecule": {"held_by": "bonding of its N to the face's Ta, bonding of its Hf to the face's Ta and hydrogen bonding of its N to an inhibitor's H", "shortest_distances_Å": {"its Hf to the face's Ta": 3.52, "its N to the face's Ta": 2.26}, "height_of_its_Hf_above_the_undisturbed_layer's_highest_heavy_atom_Å": 0.9, "bader_charge_of_the_bound_molecule_e": -0.26, "binding_energy_eV": {"r²SCAN+rVV10": -0.89, "rev-vdW-DF2": -0.45, "optB88-vdW": -0.69, "spread": "0.44 eV (49%)"}, "vibrations": "estimated", "desorption": {"log10_rate_constant_per_second": {"r²SCAN+rVV10": ["at once", "at once", "at once"], "rev-vdW-DF2": ["at once", "at once", "at once"], "optB88-vdW": ["at once", "at once", "at once"]}}}, "fastest_reaction_by_r²SCAN+rVV10_at_250_C": {"equation": "Hf(NMe₂)₄ → C₈H₂₃HfN₄* + H*, by C–H scission", "sort": "scission of one of its C–H bonds", "lengths_at_its_top_Å": {"C–H, parting": 1.31}, "reaction_energy_eV": {"r²SCAN+rVV10": -2.57, "rev-vdW-DF2": -1.8, "optB88-vdW": -1.87, "spread": "0.77 eV (30%)"}, "vibrations": "estimated", "log10_prefactor_per_second_at_250_C": 11.6}}}, "comparison": {"about": "These are calculated steps on ideal slabs, and no forecast of whether or where a film grows, even where the methods agree. A rule that we built on such steps called 22 of 50 published cases of selective deposition rightly (44%), where always saying “no selectivity” gets 25. What follows comes from the same states as the rates above. The precursor's uptake is how often an empty site gains it for at least a second. Where the bound molecule stays that long, every collision is assumed to count, less any that a calculated saddle before that state turns back. Otherwise it's the collisions times the chance of its likeliest reaction that leaves its central atom there. It has a range where a product can fall back or carry that atom off, or where the whole molecule, if it ignored its neighbours, would fill most sites but leaves within a second, as the further step that uses that state up takes a second or no time. Where r²SCAN+rVV10 has a by-product leave within that second, its calculated exit is the further step, and gives no range. By our own criterion the inhibitor stays where a lone molecule takes the layer's form within 100 s at 100 Pa, and then can't return to the gas within a second. A form that loses an H to a metal, or an acidic one to a bare metallic nitride's N or a metal's adsorbed O (whose hop to the metal is assumed), stays instead unless it's over 0.2 eV uphill in free energy, with that H adsorbed or gone as H₂ at 0.1 Pa, and always where we lack the H's energy. The layer is then taken to be complete, unless heat removes one of its molecules, or takes one over the top of a scission on a metal (other than a β hydrogen's), within a second, which may only thin it, and the precursor then has no rate. Nor has it where a form that wouldn't last crosses such a top, or loses one of two fragments other than H, sooner than it returns to the gas. Otherwise, where no form stays the surface is taken to be clean, though a few molecules may still break there, and where only another form does, whose layer wasn't calculated, the precursor has no rate. A layer is full by our own cut-off on what a further molecule gains, and a missing molecule's site is as it was before the inhibitor came. Further bonds, cross-links and reactions of a molecule's leftover ligands are left out, and only a few sorts of loss were searched. A form that has given off a by-product is assumed not to return, though on a hydroxylated oxide it might, by taking a neighbouring OH's proton.", "the_inhibitor's_fate": {"Ta(110)": {"note": "These leave out its decomposition, which has no calculated rate.", "r²SCAN+rVV10": ["stays unless it decomposes", "stays unless it decomposes", "stays unless it decomposes"], "rev-vdW-DF2": ["stays unless it decomposes", "stays unless it decomposes", "stays unless it decomposes"], "optB88-vdW": ["stays unless it decomposes", "stays unless it decomposes", "stays unless it decomposes"]}, "HfO₂": {"r²SCAN+rVV10": ["thins or decomposes", "thins or decomposes", "thins or decomposes"], "rev-vdW-DF2": ["thins or decomposes", "thins or decomposes", "thins or decomposes"], "optB88-vdW": ["thins or decomposes", "thins or decomposes", "thins or decomposes"], "HSE06-D3(BJ)": ["thins or decomposes", "thins or decomposes", "thins or decomposes"], "ωB97M-V": ["reacts too slowly to stay", "thins or decomposes", "thins or decomposes"]}}, "log10_of_the_precursor's_uptake_on_Ta(110)_over_that_on_HfO₂": {"without the inhibitor": {"r²SCAN+rVV10": [0.0, 0.0, 0.0], "rev-vdW-DF2": [0.0, 0.0, 0.2], "optB88-vdW": [0.0, 0.0, 0.0], "spread": [0.0, 0.0, 0.2]}}, "at_250_C": {"the inhibitor": "By r²SCAN+rVV10, on Ta(110) the inhibitor stays unless it decomposes, and on HfO₂ it thins or decomposes. On Ta(110) no rate is given for the layer's loss by heat or H₂O. On HfO₂ heat removes a better-held molecule of the layer in very roughly 10^-5 s (C₆H₆N* + H* → aniline, +1.1 eV). What that leaves can differ from the calculated gap. On HfO₂ H₂O removes a better-held molecule of the layer in very roughly 10^-4 s (C₆H₆N* + H₂O → aniline + OH*, -0.2 eV). What that leaves can differ from the calculated gap.", "without the inhibitor": "By r²SCAN+rVV10, on Ta(110) the precursor binds by 3.5 eV and stays, and is assumed to be taken up at every collision, which is an upper limit, as any barrier on its way in is left out. On HfO₂ the precursor is taken up by reacting (O–H* + Hf(NMe₂)₄ → O–Hf(NMe₂)₃* + HNMe₂), at about 10^4 s⁻¹. Its calculated uptake is within tenfold on the two by all 3 methods. It's over 1 s⁻¹ on both by all 3 methods."}}, "run_times": {"about": "Measured hours of all the calculations that this pair draws on, most of which other records share. A card is a GPU.", "programs": ["dft", "dft", "PET-MAD-S 1.6.0", "dft-python", "simple-dftd3 1.7"], "r²SCAN+rVV10": {"core_hours": 3513.02}, "rev-vdW-DF2": {"core_hours": 287.92}, "optB88-vdW": {"core_hours": 274.15}, "HSE06-D3(BJ)": {"core_hours": 34.07, "card_hours": 0.3}, "ωB97M-V": {"core_hours": 98.83, "card_hours": 0.68}, "searches, and other runs": {"core_hours": 937.12, "card_hours": 0.39}}}